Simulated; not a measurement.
{"formula": "Zr4ZnGa", "space_group": "P4/mcc", "property": "plasma frequency and Fermi velocity", "method": {"name": "r²SCAN", "program": "The DFT code and BoltzTraP2 26.3.1", "known_error": "In our tests on 28 metals, its plasma frequencies missed the measured ones by 13% in the median and were mostly too high, most of all in the magnets Fe and FeSn, at 1.7 and 2.6 times the measured."}, "notes": ["BoltzTraP2 interpolated the bands from 1375 irreducible k-points. The sums over the Fermi surface are at 300 K, without spin–orbit coupling. The plasma frequency is Drude's, unscreened. All electrons are taken to have one mean free path λ, which isn't calculated. Correlations that make electrons heavier are left out."], "values": {"plasma_frequency_eV": 3.17, "rms_fermi_velocity_1e5_m_per_s": 2.83, "resistivity_times_mean_free_path_1e-16_ohm_m2": 15.1, "lowest_plasma_frequency_eV": 2.59, "highest_plasma_frequency_eV": 4.1, "resistivity_times_mean_free_path_along_best_axis_1e-16_ohm_m2": 9.76, "resistivity_times_mean_free_path_along_worst_axis_1e-16_ohm_m2": 20.9}, "structure": {"cell": {"a": 6.829, "c": 5.204}, "sites": [["Zr", "8m", 0.1532, 0.3485, 0], ["Zn", "2a", 0, 0, 0.25], ["Ga", "2c", 0.5, 0.5, 0.25]], "relaxed_in": "r²SCAN", "starting_structure": "a calculated one from the Alexandria database"}, "ground_state": {"method": "r²SCAN", "program": "dft", "energy_above_hull_meV_per_atom": 20, "magnetic_order": "none"}, "notes_on_the_results": {"notes": ["The plasma frequency is 2.59 eV in the ab plane and 4.10 along c, with a root mean square of 3.17. On their own k-mesh, these sums have 0.97 states per eV and atom at the Fermi level.", "The resistivity times λ is 20.9 × 10⁻¹⁶ Ω m² in the ab plane and 9.76 along c, with a harmonic mean of 15.1."]}, "run_times": {"this_property": ["r²SCAN single point with band energies (12 atoms, 180 k-points, bands at 42 k-points): 21 s on 4 vCPUs (AMD EPYC).", "r²SCAN single point with band energies, 8 runs (12 atoms, 180 k-points): from 11 s (bands at 100 k-points) to 46 s (bands at 1,375 k-points) on 16 vCPUs, summing to 3.0 min.", "BoltzTraP2, band interpolation and Boltzmann transport, 5 runs (12 atoms): from 3 s (10 bands, 42 irreducible k-points) to 18 s (11 bands, 1,375 irreducible k-points) on 4 vCPUs (AMD EPYC), summing to 34 s.", "Together these used 52 vCPU-minutes."]}}